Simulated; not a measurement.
{"formula": "Rb3Ag2MnBr8", "space_group": "P-3m1", "property": "magnetic ground state among collinear orders", "method": {"name": "r²SCAN+U+rVV10 (U = 1.7 eV on Mn)", "program": "dft", "known_error": "On oxides and halides with a U in our tests, it told rightly whether a magnet has a net moment or is an antiferromagnet in 158 of 184, missed measured ordered moments by 0.3 μB on average, and gave an order to 10 of 11 that really have none. Its competing phases and elements may have used any of our builds. Put on one zero, their energies agreed within 0.13 meV per atom in nine of ten, but about one magnetic run in fifty ended in another state."}, "notes": ["The moments are spins alone, and a site's is that within a sphere whose radius is about 0.4 of its atom's shortest bond.", "A label such as Br2 counts that element's sites, in the structure's order.", "The polarisation is averaged over about 0.1 eV."], "caution": "Some of these results are doubtful; see the notes after them.", "structure": {"cell": {"a": 7.325, "c": 9.997}, "sites": [["Rb", "1a", 0, 0, 0], ["Rb", "2d", "1/3", "2/3", 0.3886], ["Ag", "2d", "1/3", "2/3", 0.8177], ["Mn", "1b", 0, 0, 0.5], ["Br", "2d", "1/3", "2/3", 0.0668], ["Br", "6i", 0.1618, 0.8382, 0.6598]], "relaxed_in": "r²SCAN+U+rVV10 (U = 1.7 eV on Mn)", "starting_structure": "a calculated one from the Alexandria database"}, "values": {"magnetic_order": "ferromagnetic", "kind_of_order_is_decided_in_this_method": false, "net_moment_μB_per_formula_unit": 4.0, "magnetisation_T": 0.1, "site_moments_μB": {"Ag": -0.09, "Mn": 4.29, "Br2": -0.04}, "spin_polarisation_at_fermi_level_percent": 100, "whole_band_gap_of_the_insulating_spin_eV": 3.59, "list_of_orders": [{"order": "parallel spins", "energy_meV_per_magnetic_atom": 0}, {"order": "spins opposed in none of the Mn–Mn pairs at 7.32 Å and all at 10.00 Å", "energy_meV_per_magnetic_atom": 0.9}, {"order": "spins opposed in 1/3 of the Mn–Mn pairs at 7.32 Å and none at 10.00 Å", "energy_meV_per_magnetic_atom": 45}, {"order": "spins opposed in 2/3 of the Mn–Mn pairs at 7.32 Å and all at 10.00 Å", "energy_meV_per_magnetic_atom": 94}]}, "ground_state": {"method": "r²SCAN+U+rVV10", "program": "dft", "energy_above_hull_meV_per_atom": 89}, "notes_on_the_results": {"notes": ["By their coarse meshes of k-points, the list's energies can be several meV off.", "The magnetic order is undecided, since the lowest states are too close to rank with confidence. One of them has opposed spins and no net moment, and the values are for another.", "This is the lowest state found from nine collinear starts. The list's distances and energies, per Mn, are from rougher runs with fewer k-points, on the structure relaxed from parallel spins. With the full k-points, and relaxed only where that promised a gain, the best other state lies 0.6 meV per Mn higher. The list leaves out further states, from +94 up.", "The Mn ions lie on a symmetry axis and, by a rough count from the net moment, may have their d level partly filled. Uniform strains that split it led to no clearly lower state, but no run started from a Jahn–Teller distortion that alternates from ion to ion. So r²SCAN+U+rVV10 could have missed a gap that needs such a distortion, or an order of the orbitals or charges.", "The electrons with a U may settle in several states, and this is the lowest that a search found in this cell.", "The ground state's Fermi level lies about 0.3 eV below a gap of about 2.6 eV, with 1 hole between them for every 14 atoms. It is a half-metal, with its gap in the minority spin.", "The crystal comes out as a metal with its U, which suits insulators: a U favours moments, and an order of charges or orbitals that would open a gap can be missed."]}}